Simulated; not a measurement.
{"material": "amorphous SiO₂/largely crystalline HfO₂ with an oxide layer of 75% V and 25% Sc", "family": "dipole layers between amorphous silica and largely crystalline hafnia", "design": {"dopant": "V", "codopant": "Sc", "share": 25}, "added_cations_1e14_per_cm2": {"Sc": 1.81, "V": 5.44}, "method": "Learned potentials made this structure. NEP89 quenched the two films, and PET-MAD relaxed them, and then, with every mass set to 25 u, melted the middle of the stack at 5000 K, held it at 3200 K for 4.5 ps, cooled it to 1400 K in 9 ps and then to 100 K, and relaxed it. r²SCAN at 500 eV (PAW, Γ point, dipole correction) then relaxed it for up to 12 steps, towards 0.12 eV/Å. Atoms tagged 0 stayed where the potentials put them, and those tagged 2 moved as one body. The undoped stacks' and crystalline oxides' values were calculated beforehand in the DFT code, with the same PAW files. A threshold shift is the vacuum step of a blank, which is the same stack with a layer of HfO₂, less this stack's.", "check_against_measurements": "This method missed its check: for six elements, differences between mean shifts were 0.32 V off, where 0.25 was allowed and predicting no change gives 0.44. That supports a large change's direction, and not its size. The other quantities are unchecked. Measured with Sc alone, in other stacks: −0.05 V for a whole film of its oxide, with fixed charge taken out (Adachi et al., ECS Transactions 11(4), 157, 2007). No measured shift was compared for V.", "limits": "There is no silicon channel, gate metal or fixed charge, and the layer was put at the interface by hand. The potentials have no explicit long-range electrostatics. PET-MAD's energies favour large dipoles more than r²SCAN's do, so it probably exaggerates differences between layers. The slab's free faces can set its gap. The melt's height is fixed by an assumed volume for each oxide, which the added thickness mostly repeats.", "note": "This is one small glass. Its step scatters from glass to glass by 0.6 to 1.2 V, depending on the layer, so only the mean of many is a prediction. A state's shares are as the DFT code divides it among the atoms, and another division would give other shares.", "zero_of_the_shifts": "The blank only adds HfO₂ to HfO₂, which should shift nothing, yet its vacuum step lies 0.26 ± 0.05 V from that of the stack with no layer, for an unknown cause. So the zero of these shifts is unsure by about that much, and those from the blank were mostly more negative than the measured ones. This layer's mean shift is negative from the blank and positive from the stack with no layer, so the calculation doesn't show which way it moves a threshold.", "threshold_shift_of_all_cells_V": {"mean": -0.127, "standard_error": 0.072, "cells": 121, "mean_from_the_stack_with_no_layer": 0.141}, "r2SCAN": {"vacuum_step_hafnia_less_silica_eV": -1.232, "slab_gap_eV": 1.902, "highest_filled_state_shares": {"O": 0.9, "Si": 0.0, "Hf": 0.05, "V": 0.04, "Sc": 0.01}, "lowest_empty_state_shares": {"O": 0.24, "Si": 0.0, "Hf": 0.03, "V": 0.73, "Sc": 0.0}, "threshold_shift_V": 0.225, "largest_force_left_eV_per_angstrom": 0.065, "dopants": {"Sc": {"effective_coordination_number": 5.22, "oxygen_bond_angstrom": 2.099, "share_of_its_oxygens_on_Si": 0.1, "share_of_its_oxygens_on_Hf": 0.8}, "V": {"effective_coordination_number": 3.92, "oxygen_bond_angstrom": 1.727, "share_of_its_oxygens_on_Si": 0.26, "share_of_its_oxygens_on_Hf": 0.57}}, "Si_O_Si_bridges": 44, "oxygens_on_one_Si": 8, "O_O_bonds": 0}, "structure_from_the_learned_potentials": {"cell_angstrom": [10.5, 10.5, 30.0], "elements": "O Si O Si O O O O O O Si O Si O O O O Si O Si O O O Si O O Si O O O O Si Si Si O O Si O Si O O O O O O O Si Si Si O Si O Si Si O Si O O O O Si O Si Si O O O O O O Si O O Hf O O Hf Hf Hf Hf O Hf O O Hf O Hf Hf Hf Hf O Hf O O O Hf O O Hf Hf O O O O O O O O O O O Hf Hf O O O O O Hf O Hf Hf O Hf Hf O O O Hf O O O O O O O Hf O O O O O O O V V O O Sc O O V O O O O O O V O O Sc V V O O O O O O", "tags": "01110011101001001010010001100110000011100011000111010000011110111111101121121222211212222111122112211222212212121121222121121112222112111112121111111111111111111111111111", "positions_angstrom": [[3.092, 1.121, 7.764], [0.99, 9.254, 10.664], [5.351, 5.98, 9.933], [6.55, 9.032, 11.28], [2.183, 6.984, 5.973], [3.866, 6.94, 8.014], [1.882, 2.059, 9.955], [10.454, 8.111, 10.163], [3.311, 7.339, 15.584], [9.058, 6.115, 8.682], [3.58, 9.7, 12.096], [5.565, 9.463, 7.606], [1.804, 0.98, 8.73], [0.106, 5.574, 10.642], [3.583, 2.873, 5.95], [0.832, 9.074, 6.611], [8.626, 3.507, 10.931], [8.568, 6.41, 7.172], [1.725, 10.031, 9.453], [7.041, 9.083, 8.167], [3.903, 4.361, 8.247], [10.201, 7.065, 12.77], [1.005, 6.893, 8.284], [4.42, 4.039, 6.733], [9.868, 6.897, 6.282], [6.472, 7.519, 11.871], [9.027, 0.365, 11.666], [9.535, 0.22, 5.603], [8.294, 2.97, 8.233], [1.279, 2.39, 12.585], [5.026, 9.592, 11.345], [8.001, 0.454, 6.136], [0.483, 0.132, 6.338], [3.167, 1.306, 6.159], [6.786, 10.088, 5.398], [8.024, 4.979, 6.549], [3.06, 5.101, 11.756], [6.681, 4.944, 11.974], [7.118, 3.457, 11.623], [7.524, 7.674, 7.414], [7.779, 2.079, 5.957], [0.487, 0.898, 7.785], [7.027, 8.912, 9.739], [9.9, 4.407, 12.993], [7.997, 10.326, 7.665], [5.934, 3.531, 6.94], [3.774, 6.914, 6.369], [8.102, 2.483, 9.753], [2.476, 2.148, 11.48], [2.306, 8.815, 11.531], [7.532, 3.424, 6.881], [4.326, 5.919, 12.34], [3.947, 5.738, 9.12], [5.308, 9.598, 6.009], [4.627, 8.132, 5.657], [0.841, 7.464, 6.761], [4.285, 0.281, 5.591], [8.752, 1.06, 10.198], [7.722, 9.93, 11.974], [10.495, 10.182, 11.556], [2.945, 8.802, 14.958], [4.343, 5.45, 5.905], [10.4, 6.648, 9.457], [5.716, 6.141, 11.519], [6.529, 2.651, 10.287], [1.766, 5.378, 12.657], [3.371, 3.496, 11.634], [2.799, 5.666, 10.243], [6.932, 2.5, 12.9], [1.712, 0.873, 5.526], [0.209, 5.634, 12.259], [3.205, 0.788, 11.93], [3.75, 3.121, 22.595], [3.984, 10.126, 20.382], [8.115, 5.044, 17.366], [8.95, 8.367, 24.55], [4.418, 6.69, 17.086], [10.247, 3.116, 24.178], [2.336, 8.369, 23.077], [4.999, 3.117, 24.179], [6.471, 10.117, 22.788], [6.5, 1.361, 19.084], [5.246, 10.232, 18.689], [9.0, 6.616, 22.592], [9.04, 10.102, 20.453], [8.95, 1.369, 24.55], [10.247, 6.616, 24.178], [10.248, 10.116, 24.179], [7.584, 1.367, 23.074], [9.422, 3.306, 16.983], [0.197, 5.909, 20.455], [4.029, 3.186, 20.481], [3.181, 6.247, 18.675], [8.999, 10.115, 22.592], [3.701, 8.37, 24.553], [6.888, 4.853, 19.113], [2.469, 10.14, 18.975], [3.701, 4.873, 24.554], [2.335, 4.87, 23.078], [9.384, 6.665, 17.366], [3.452, 2.739, 16.671], [0.892, 4.867, 24.6], [3.701, 1.37, 24.552], [8.951, 4.868, 24.55], [1.222, 6.619, 22.789], [5.267, 4.856, 20.723], [9.001, 3.117, 22.591], [6.144, 8.366, 24.598], [7.767, 1.363, 20.943], [6.472, 3.116, 22.789], [0.219, 4.85, 17.567], [4.998, 10.116, 24.179], [1.224, 1.516, 19.293], [5.034, 8.398, 20.526], [6.143, 1.366, 24.6], [7.92, 4.619, 20.884], [1.222, 3.117, 22.79], [1.222, 10.119, 22.79], [7.585, 4.867, 23.074], [5.104, 1.407, 20.572], [2.334, 1.368, 23.078], [1.531, 4.912, 19.128], [0.807, 7.544, 18.339], [7.584, 8.367, 23.075], [4.219, 6.546, 20.471], [10.052, 6.829, 15.509], [8.508, 6.538, 19.39], [3.75, 10.118, 22.594], [4.998, 6.616, 24.178], [6.471, 6.616, 22.787], [3.751, 6.62, 22.594], [5.496, 3.318, 18.8], [7.894, 8.394, 20.976], [0.893, 8.367, 24.602], [5.934, 1.597, 17.095], [2.609, 1.394, 20.947], [9.124, 2.929, 20.565], [5.779, 6.531, 18.879], [2.688, 4.94, 20.942], [0.893, 1.366, 24.602], [2.44, 8.358, 20.769], [6.143, 4.866, 24.6], [0.043, 2.857, 15.05], [2.647, 3.172, 18.997], [9.401, 6.907, 20.773], [4.967, 3.14, 16.739], [10.309, 1.214, 20.736], [5.55, 8.302, 16.99], [5.207, 10.214, 16.495], [9.173, 9.101, 14.337], [10.373, 8.411, 20.72], [10.318, 8.016, 14.295], [3.385, 9.96, 15.982], [8.05, 2.585, 15.582], [5.167, 4.917, 16.716], [0.39, 3.438, 19.916], [9.274, 1.436, 12.911], [0.081, 10.034, 18.988], [1.239, 8.798, 19.386], [5.364, 2.97, 14.968], [3.79, 9.142, 13.586], [6.67, 8.488, 18.788], [6.751, 2.03, 14.604], [10.326, 2.762, 13.431], [7.781, 10.3, 18.941], [1.367, 8.835, 14.553], [8.136, 2.887, 18.743], [8.168, 8.106, 17.511], [6.345, 0.428, 14.792], [0.096, 1.955, 17.716]]}, "structure_after_r2SCAN": {"cell_angstrom": [10.5, 10.5, 30.0], "elements": "O Si O Si O O O O O O Si O Si O O O O Si O Si O O O Si O O Si O O O O Si Si Si O O Si O Si O O O O O O O Si Si Si O Si O Si Si O Si O O O O Si O Si Si O O O O O O Si O O Hf O O Hf Hf Hf Hf O Hf O O Hf O Hf Hf Hf Hf O Hf O O O Hf O O Hf Hf O O O O O O O O O O O Hf Hf O O O O O Hf O Hf Hf O Hf Hf O O O Hf O O O O O O O Hf O O O O O O O V V O O Sc O O V O O O O O O V O O Sc V V O O O O O O", "tags": "01110011101001001010010001100110000011100011000111010000011110111111101121121222211212222111122112211222212212121121222121121112222112111112121111111111111111111111111111", "positions_angstrom": [[3.092, 1.121, 7.764], [0.961, 9.264, 10.653], [5.342, 5.98, 9.94], [6.504, 9.033, 11.274], [2.183, 6.984, 5.973], [3.866, 6.94, 8.014], [1.849, 2.07, 9.948], [10.436, 8.115, 10.147], [3.014, 7.462, 15.576], [9.058, 6.115, 8.682], [3.524, 9.719, 12.099], [5.565, 9.463, 7.606], [1.804, 0.98, 8.73], [0.099, 5.567, 10.628], [3.583, 2.873, 5.95], [0.832, 9.074, 6.611], [8.574, 3.504, 10.937], [8.568, 6.41, 7.172], [1.72, 10.033, 9.45], [7.041, 9.083, 8.167], [3.903, 4.361, 8.247], [10.126, 7.072, 12.738], [1.005, 6.893, 8.284], [4.42, 4.039, 6.733], [9.868, 6.897, 6.282], [6.448, 7.523, 11.874], [8.981, 0.37, 11.639], [9.535, 0.22, 5.603], [8.294, 2.97, 8.233], [1.226, 2.41, 12.579], [4.976, 9.578, 11.367], [8.001, 0.454, 6.136], [0.483, 0.132, 6.338], [3.167, 1.306, 6.159], [6.786, 10.088, 5.398], [8.024, 4.979, 6.549], [3.028, 5.119, 11.752], [6.647, 4.944, 11.975], [7.057, 3.454, 11.608], [7.524, 7.674, 7.414], [7.779, 2.079, 5.957], [0.487, 0.898, 7.785], [6.982, 8.904, 9.735], [9.864, 4.427, 12.975], [7.997, 10.326, 7.665], [5.934, 3.531, 6.94], [3.774, 6.914, 6.369], [8.064, 2.488, 9.749], [2.426, 2.168, 11.48], [2.266, 8.817, 11.528], [7.532, 3.424, 6.881], [4.297, 5.931, 12.346], [3.947, 5.738, 9.12], [5.308, 9.598, 6.009], [4.627, 8.132, 5.657], [0.841, 7.464, 6.761], [4.285, 0.281, 5.591], [8.712, 1.065, 10.173], [7.665, 9.956, 11.942], [10.449, 10.189, 11.531], [2.719, 8.923, 14.921], [4.343, 5.45, 5.905], [10.397, 6.648, 9.451], [5.689, 6.147, 11.529], [6.484, 2.659, 10.259], [1.734, 5.42, 12.649], [3.328, 3.513, 11.637], [2.79, 5.68, 10.235], [6.836, 2.503, 12.886], [1.712, 0.873, 5.526], [0.176, 5.65, 12.245], [3.161, 0.806, 11.91], [3.484, 3.251, 22.545], [3.732, 10.276, 20.327], [7.871, 5.157, 17.293], [8.684, 8.498, 24.499], [4.158, 6.817, 17.046], [9.981, 3.247, 24.128], [2.07, 8.499, 23.027], [4.733, 3.247, 24.129], [6.205, 10.247, 22.737], [6.254, 1.499, 19.028], [4.981, 10.396, 18.634], [8.734, 6.746, 22.542], [8.782, 10.218, 20.408], [8.684, 1.5, 24.499], [9.981, 6.746, 24.127], [9.982, 10.246, 24.128], [7.318, 1.497, 23.024], [9.182, 3.417, 16.947], [-0.089, 6.025, 20.384], [3.77, 3.322, 20.422], [2.917, 6.373, 18.626], [8.733, 10.246, 22.542], [3.435, 8.5, 24.503], [6.647, 4.997, 19.057], [2.217, 10.245, 18.931], [3.435, 5.004, 24.504], [2.069, 5.0, 23.028], [9.136, 6.783, 17.305], [3.236, 2.899, 16.586], [0.625, 4.997, 24.55], [3.435, 1.5, 24.502], [8.685, 4.999, 24.5], [0.956, 6.749, 22.739], [5.018, 4.982, 20.674], [8.735, 3.247, 22.541], [5.878, 8.496, 24.548], [7.501, 1.501, 20.885], [6.206, 3.247, 22.739], [-0.021, 4.966, 17.513], [4.732, 10.246, 24.129], [0.957, 1.616, 19.274], [4.745, 8.533, 20.456], [5.877, 1.497, 24.55], [7.688, 4.788, 20.829], [0.956, 3.247, 22.74], [0.956, 10.249, 22.739], [7.319, 4.997, 23.024], [4.853, 1.559, 20.515], [2.068, 1.498, 23.028], [1.281, 5.01, 19.073], [0.536, 7.68, 18.288], [7.318, 8.498, 23.024], [3.96, 6.669, 20.422], [9.885, 6.981, 15.482], [8.221, 6.677, 19.309], [3.484, 10.248, 22.544], [4.732, 6.746, 24.128], [6.205, 6.747, 22.737], [3.484, 6.75, 22.544], [5.23, 3.472, 18.716], [7.623, 8.512, 20.92], [0.627, 8.498, 24.552], [5.719, 1.751, 17.025], [2.355, 1.522, 20.896], [8.869, 3.061, 20.524], [5.515, 6.658, 18.822], [2.431, 5.066, 20.882], [0.627, 1.496, 24.552], [2.151, 8.471, 20.726], [5.877, 4.996, 24.55], [-0.092, 2.865, 15.032], [2.398, 3.284, 18.93], [9.106, 7.001, 20.715], [4.753, 3.299, 16.674], [10.031, 1.348, 20.706], [5.255, 8.455, 16.955], [4.922, 10.371, 16.457], [8.978, 9.15, 14.177], [10.088, 8.51, 20.663], [10.156, 8.1, 14.213], [3.096, 10.102, 15.944], [7.881, 2.638, 15.541], [4.935, 5.068, 16.624], [0.146, 3.56, 19.904], [9.204, 1.463, 12.862], [-0.164, 10.168, 18.976], [0.983, 8.903, 19.356], [5.21, 3.114, 14.897], [3.679, 9.21, 13.614], [6.418, 8.617, 18.702], [6.554, 2.1, 14.59], [10.256, 2.772, 13.411], [7.523, 10.423, 18.887], [1.169, 8.988, 14.428], [7.877, 3.036, 18.702], [7.892, 8.201, 17.41], [6.104, 0.507, 14.771], [-0.178, 2.075, 17.713]]}, "run_times": ["melt and quench of 2 cells with the learned potential PET-MAD, 64 runs (170 atoms): 3,135 to 6,532 s each on 4 vCPUs (AMD EPYC).", "r²SCAN relaxation, 127 runs (170 atoms): 95 to 1,466 s each on 16 vCPUs (AMD EPYC, Intel Xeon).", "HSE06 single point, 4 runs (170 atoms): 606 to 835 s each on 16 vCPUs (AMD EPYC)."]}